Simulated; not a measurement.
{"formula": "Pd6Ag2BAs", "space_group": "R-3", "property": "plasma frequency and Fermi velocity", "method": {"name": "r²SCAN", "program": "The DFT code and BoltzTraP2 26.3.1", "known_error": "In our tests on 28 metals, its plasma frequencies missed the measured ones by 13% in the median and were mostly too high, most of all in the magnets Fe and FeSn, at 1.7 and 2.6 times the measured."}, "notes": ["BoltzTraP2 interpolated the bands from 5402 irreducible k-points. The sums over the Fermi surface are at 300 K, without spin–orbit coupling. The plasma frequency is Drude's, unscreened. All electrons are taken to have one mean free path λ, which isn't calculated. Correlations that make electrons heavier are left out."], "values": {"plasma_frequency_eV": 3.21, "rms_fermi_velocity_1e5_m_per_s": 4.88, "resistivity_times_mean_free_path_1e-16_ohm_m2": 24.8, "lowest_plasma_frequency_eV": 3.04, "highest_plasma_frequency_eV": 3.29, "resistivity_times_mean_free_path_along_best_axis_1e-16_ohm_m2": 24.3, "resistivity_times_mean_free_path_along_worst_axis_1e-16_ohm_m2": 25.8}, "structure": {"cell": {"a": 6.564, "c": 12.569}, "sites": [["Pd", "18f", 0.0417, 0.2723, 0.0982], ["Ag", "6c", 0, 0, 0.2877], ["B", "3a", 0, 0, 0], ["As", "3b", 0, 0, 0.5]], "relaxed_in": "r²SCAN", "starting_structure": "a calculated one from the Alexandria database"}, "ground_state": {"method": "r²SCAN", "program": "dft", "energy_above_hull_meV_per_atom": 46, "magnetic_order": "none"}, "notes_on_the_results": {"notes": ["The plasma frequency is 3.29 eV in the ab plane and 3.04 along c, with a root mean square of 3.21. On their own k-mesh, these sums have 0.26 states per eV and atom at the Fermi level.", "The resistivity times λ is 24.3 × 10⁻¹⁶ Ω m² in the ab plane and 25.8 along c, with a harmonic mean of 24.8.", "The remaining notes are on the crystal's structure and ground state.", "The crystal's relaxation began in space group P-1 with 10 atoms in the primitive cell, and ended within 0.03 Å of the higher symmetry of space group R-3."]}, "run_times": {"this_property": ["r²SCAN single point with band energies, 13 runs (10 atoms, 288 k-points): from 19 s (bands at 246 k-points) to 33 s (bands at 932 k-points) on 16 vCPUs, summing to 5.9 min.", "BoltzTraP2, band interpolation and Boltzmann transport, 3 runs (10 atoms, 5 bands): from 5 s (246 irreducible k-points) to 14 s (1,864 irreducible k-points) on 4 vCPUs (AMD EPYC), summing to 24 s.", "BoltzTraP2, band interpolation and Boltzmann transport (10 atoms, 5 bands, 5,402 irreducible k-points): 68 s on 32 vCPUs (AMD EPYC).", "Together these used 2.2 vCPU-hours."]}}